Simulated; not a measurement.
{"formula": "Cd3ZnO4", "space_group": "Pmn2_1", "property": "surface energy and band edges", "of": {"face": "(0 1 0)", "termination": "O, with CdZnO at 0.19 Å beneath it as cut"}, "method": {"name": "r²SCAN on a slab, with HSE06 for the band edges that are marked so", "program": "dft", "known_error": "In our tests on ten faces, ionisation energies were on average 0.4 eV off in HSE06 and 0.8 in r²SCAN, and up to 1.1 and 1.7 too low (MgO), and seven faces' affinities 0.3 and 0.4 eV off on average, and up to 0.9 and 1.2; the surface energy is untested."}, "notes": ["The band edges are the crystal's own, and leave out the face's states in the gap.", "The cut breaks 5.1 Cd–O (2.18 Å) and 5.1 Zn–O (1.97 Å) bonds per nm², for the two new faces together.", "The slab is bare and stoichiometric. A learned potential (PET-OMat) chose its cut and starting positions, from which r²SCAN relaxed it, with its middle held. A reconstruction may have been missed.", "The remaining notes are on the crystal's structure and ground state.", "The gap of an oxide of Zn, Cd, In or tetravalent Sn in r²SCAN is often half the real one."], "values": {"surface_energy_J_per_m2": 0.95, "ionisation_energy_eV": 6.06, "electron_affinity_eV": 5.79, "ionisation_energy_hse06_eV": 6.75, "electron_affinity_hse06_eV": 5.45, "gap_at_face_eV": 0.01, "filled_surface_states_above_valence_top_eV": 0.27, "tensile_surface_stress_averaged_over_directions_N_per_m": -1.2, "outer_atoms_move_out_from_slab_middle_A": {"O": -0.04}}, "structure": {"cell": {"a": 7.052, "b": 6.117, "c": 5.57}, "sites": [["Cd", "2a", 0, 0.1581, 0], ["Cd", "4b", 0.2477, 0.3307, 0.498], ["Zn", "2a", 0, 0.8292, 0.4963], ["O", "2a", 0, 0.1361, 0.6028], ["O", "2a", 0, 0.8259, 0.1433], ["O", "4b", 0.233, 0.6771, 0.6003]], "relaxed_in": "r²SCAN", "starting_structure": "a calculated one from the Alexandria database", "slab": {"atoms": 48, "thickness_A": 18.4, "surface_cell": {"a": 5.57, "b": 7.05, "gamma": 90.0}}}, "ground_state": {"method": "r²SCAN", "program": "dft", "energy_above_hull_meV_per_atom": 62, "magnetic_order": "none"}, "notes_on_the_results": {"notes": ["Another cut of this face gives 0.93 J/m²."]}, "run_times": {"this_property": ["The learned potential PET-OMat, first guess at the structure, which DFT may not use (16 atoms): 9 s on 4 vCPUs (AMD EPYC).", "The learned potential PET-OMat, screening and relaxations of candidate slabs, 4 runs (at most 128 atoms): from 64 s (1 face) to 11 min (13 faces) on 16 vCPUs (AMD EPYC), summing to 17 min.", "r²SCAN relaxation in a fixed cell, 4 runs (cell with vacuum): from 61 s (32 atoms, 16 k-points, 5 steps) to 2.7 min (48 atoms, 12 k-points, 4 steps) on 4 vCPUs (Intel Xeon), summing to 7.4 min.", "r²SCAN relaxation in a fixed cell (48 atoms, 12 k-points, cell with vacuum, 4 steps): 44 s on 16 vCPUs (Intel Xeon).", "r²SCAN single point, 8 runs: from 21 s (16 atoms, 150 k-points) to 3.5 min (48 atoms, 18 k-points, cell with vacuum) on 4 vCPUs, summing to 11 min.", "r²SCAN relaxation in a fixed cell, 5 runs (cell with vacuum): from 35 s (48 atoms, 16 k-points, 5 steps) to 88 s (80 atoms, 12 k-points, 4 steps) on 16 vCPUs (AMD EPYC), summing to 4.7 min.", "r²SCAN single point, 6 runs (cell with vacuum): from 30 s (48 atoms, 24 k-points) to 92 s (48 atoms, 30 k-points) on 16 vCPUs, summing to 5.7 min.", "r²SCAN single point, 5 runs (cell with vacuum): from 29 s (32 atoms, 9 k-points) to 50 s (48 atoms, 6 k-points) on 4 vCPUs (AMD EPYC), summing to 3.3 min.", "r²SCAN single point with band energies, 5 runs (cell with vacuum): from 60 s (48 atoms, 24 k-points, bands at 22 k-points) to 2.5 min (80 atoms, 18 k-points, bands at 18 k-points) on 16 vCPUs (AMD EPYC), summing to 8.1 min.", "r²SCAN single point with band energies, 2 runs (16 atoms, bands at 1 k-point): 18 s (64 k-points) and 21 s (72 k-points) on 4 vCPUs (AMD EPYC).", "HSE06 single point (16 atoms, 64 k-points): 25 s on 16 vCPUs (AMD EPYC).", "HSE06 single point, 5 runs (cell with vacuum): from 51 s (32 atoms, 9 k-points) to 85 s (48 atoms, 6 k-points) on 16 vCPUs (AMD EPYC), summing to 5.7 min.", "Together these used 13 vCPU-hours.", "These runs were for 5 cuts of its faces together."]}}